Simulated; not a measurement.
{"formula": "Pd3Au", "space_group": "Pmmn", "property": "orbital make-up of the electronic states", "method": {"name": "r²SCAN, with Löwdin's projections of the states", "program": "our DFT code", "known_error": "In our tests on 61 crystals, our DFT code and VASP agreed within 0.05 eV on a centre and 1 point on a share nine times in ten, but another choice of orbitals often changes a share by 10 to 60% of itself, and typically moves a centre by 0.1 eV, or by 0.3 for an early metal's d and 0.7 for a metal's p."}, "notes": ["Our DFT code projects the states on free atoms' orbitals, made orthogonal by Löwdin's method, and our own script averages over energy, so counts and shares are approximate.", "A shell's centre is the mean energy of the middle 80% of its filled states, over all its element's atoms, and its marks are the means around their 10% and 90% points. Its count includes its share of the bonds, so a formally empty shell has one too.", "Energies are from the Fermi level, and states are counted down to −12 eV. A shell may have gaps between its marks, so its centre is a mean and needn't be a level. Weight in a distant band can pull a mark far out, and the centre too.", "Densities of states are of both spins, and are converged to about 5%, except beside narrow peaks and in dips. Those at the Fermi level are averaged over about 0.1 eV, so beside a steep edge they take in its tail.", "The rest of the states lies in shells that aren't named, such as most elements' outer s, or in no orbital, as between the atoms. Most metals' empty p shells aren't projected on, so their neighbours' counts and shares take in part of that weight.", "These states are calculated without spin–orbit coupling, which would split Au 5d."], "caution": "The crystal's structure or ground state is in some doubt; see the notes after the results.", "values": {"filled_shells": {"Pd 4d": {"electrons_per_atom": 9.3, "centre_eV": -2.23, "lower_mark_eV": -4.7, "upper_mark_eV": -0.4}, "Au 5d": {"electrons_per_atom": 9.7, "centre_eV": -3.88, "lower_mark_eV": -5.2, "upper_mark_eV": -1.1}}, "states_at_the_fermi_level_per_eV_per_atom": 1.13, "mean_states_per_eV_per_atom_in_ranges_from_the_fermi_level": {"−1.5 to 0 eV": 1.84, "−0.3 to 0 eV": 1.78, "0 to 0.3 eV": 0.78, "0 to 1.5 eV": 0.36}, "shares_at_the_fermi_level_percent": {"Pd 4d": 87, "Au 5d": 7, "the rest": 6}, "states_at_the_fermi_level_per_eV_per_atom_of_its_element": {"Pd 4d": 1.31, "Au 5d": 0.34}}, "structure": {"origin_choice": 2, "cell": {"a": 4.664, "b": 5.57, "c": 4.818}, "sites": [["Pd", "2a", 0.25, 0.25, 0.1702], ["Pd", "4e", 0.25, 0.0008, 0.6664], ["Au", "2b", 0.25, 0.75, 0.1669]], "relaxed_in": "r²SCAN", "starting_structure": "a calculated one from the Open Quantum Materials Database"}, "ground_state": {"method": "r²SCAN", "program": "our DFT code", "energy_above_hull_meV_per_atom": 27, "magnetic_order": "ferromagnetic"}, "notes_on_the_results": {"notes": ["Within 1.5 eV of the Fermi level the density of states, per eV and atom and averaged over about 0.1 eV, is highest (2.56) at −0.40 eV. It stays above half of that from −1.28 to −0.08 eV. Within 1.5 eV of the Fermi level it is lowest (0.23) at +1.15 eV.", "The remaining notes are on the crystal's structure and ground state.", "The crystal lies 27 meV per atom above another structure of this formula, one built by analogy with a form of Pd₃Cu, in space group I4/mmm.", "DFT often gives a metal weak moments that the real one lacks, so this one's may not be real."]}, "run_times": {"this_property": ["Our DFT code, r²SCAN single point with density of states (8 atoms, 448 k-points, 2,352-point k-mesh for the density of states, spin-polarised): 90 s on 16 vCPUs (Intel Xeon)."]}}